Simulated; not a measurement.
{"formula": "BaSm2O4", "space_group": "Pnma", "property": "Bader charges", "method": {"name": "r²SCAN, with Bader's analysis of the density", "program": "our DFT code", "known_error": "In our tests on ten compounds of lanthanides with 4f in the core, our DFT code's charge on the lanthanide was 0.03 to 0.08 e higher than VASP's, and no other element's differed by more."}, "notes": ["A Bader charge is not an oxidation state: in a salt it's usually smaller, and in an alloy it also counts how the atoms share the space.", "Our own script averages the atoms' charges, and gives any maximum of the density on a bond between two like atoms of a non-metal or metalloid to those atoms.", "The remaining notes are on the crystal's structure and ground state.", "Sm is calculated as trivalent, with its 4f electrons held in the core, so their moment and levels are left out. Its PAW file is pslibrary's, regenerated with an added f projector that was set by agreement with VASP.", "Sm's empty 4f level may really lie below the conduction band, and narrow the gap.", "The gap in r²SCAN is usually too narrow, unless a real 4f level lies inside it."], "caution": "The crystal's structure or ground state is in some doubt; see the notes after the results.", "values": {"mean_charges_e": {"Ba": 1.51, "Sm": 2.13, "O": -1.45}, "mean_basin_volumes_Å3": {"Ba": 23.0, "Sm": 15.7, "O": 15.4}}, "structure": {"cell": {"a": 10.553, "b": 3.554, "c": 12.365}, "sites": [["Ba", "4c", 0.2483, 0.25, 0.1479], ["Sm", "4c", 0.0779, 0.25, 0.3888], ["Sm", "4c", 0.0765, 0.25, 0.8888], ["O", "4c", 0.0709, 0.25, 0.5759], ["O", "4c", 0.2888, 0.25, 0.8333], ["O", "4c", 0.3795, 0.25, 0.5184], ["O", "4c", 0.484, 0.25, 0.2827]], "relaxed_in": "r²SCAN", "starting_structure": "a calculated one from the Materials Project"}, "ground_state": {"method": "r²SCAN", "program": "our DFT code", "energy_above_hull_meV_per_atom": 0, "magnetic_order_without_4f_moments": "none"}, "notes_on_the_results": {"notes": ["The remaining notes are on the crystal's structure and ground state.", "Learned potentials relaxed some other structures of this formula and put them higher, and DFT didn't calculate them, so one may still be lower."]}, "run_times": {"this_property": ["Our DFT code, r²SCAN single point with Bader charges (28 atoms, 108 k-points): 20 s on 16 vCPUs (AMD EPYC)."]}}